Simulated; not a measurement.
{"formula": "Bi2Te3", "space_group": "R-3c", "property": "Bader charges", "method": {"name": "r²SCAN+rVV10, with Bader's analysis of the density", "program": "our DFT code", "known_error": "In our tests on over 100 crystals, our DFT code's and VASP's mean charges of an element differed by 0.01 e in the median, and by about 0.3 e at most, in perchlorates, where our DFT code's match a calculation with all the electrons."}, "notes": ["A Bader charge is not an oxidation state: in a salt it's usually smaller, and in an alloy it also counts how the atoms share the space.", "Our own script averages the atoms' charges, and gives any maximum of the density on a bond between two like atoms of a non-metal or metalloid to those atoms.", "The values leave out spin–orbit coupling.", "The remaining notes are on the crystal's structure and ground state.", "The ground state's two gaps alone don't show whether spin–orbit coupling has inverted the bands.", "Without spin–orbit coupling, the gap in r²SCAN+rVV10 of a compound of Pb, Bi or Po can be far wider than the real one, as it is in PbTe and Bi₂Te₃.", "With spin–orbit coupling a gap in r²SCAN+rVV10 is usually too narrow, unless the bands are inverted, so it needn't be nearer the real one than the gap without."], "values": {"mean_charges_e": {"Bi": 0.85, "Te": -0.57}, "mean_basin_volumes_Å3": {"Bi": 27.4, "Te": 44.4}}, "structure": {"cell": {"a": 7.856, "c": 21.165}, "sites": [["Bi", "12c", 0, 0, 0.1538], ["Te", "18e", 0.3039, 0, 0.25]], "relaxed_in": "r²SCAN+rVV10", "starting_structure": "a calculated one from the Alexandria database"}, "ground_state": {"method": "r²SCAN+rVV10", "program": "our DFT code", "energy_above_hull_meV_per_atom": 110, "magnetic_order": "none"}, "notes_on_the_results": {"notes": ["The remaining notes are on the crystal's structure and ground state.", "The crystal lies 110 meV per atom above another structure of this formula, a measured one (COD 9012064) in space group R-3m."]}, "run_times": {"this_property": ["Our DFT code, r²SCAN+rVV10 single point with Bader charges (10 atoms, 100 k-points): 26 s on 4 vCPUs (AMD EPYC)."]}}